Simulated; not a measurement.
{"formula": "K3Mo10O30", "space_group": "C2/m", "property": "sound speeds, the Debye temperature, and rough estimates of the thermal conductivity", "method": {"name": "Christoffel's equation for sound, starting from the crystal as relaxed in PBE", "program": "dft", "run_in": "PBE", "by_quantity": ["Debye temperature, longitudinal speed of sound, transverse speed of sound: PBE, from the elastic constants"], "in_general": "The elastic constants, from strained cells in the ground state's own method, give the speeds and the Debye temperature. Cahill's model gives the conductivity of a glass, and Slack's formula a rough one for the crystal, with no scattering calculated and the anharmonicity guessed from Poisson's ratio. In our test on 51 measured crystals, with r²SCAN's elastic constants, Slack's was typically off by a factor of 2.6, either way. The ground state's own program gives the stresses. Our own scripts fit the elastic constants to them, and apply the published formulas."}, "caution": "Some of these results are doubtful; see the notes after them.", "structure": {"cell": {"a": 19.177, "b": 7.577, "c": 10.319, "beta": 120.24}, "sites": [["K", "2a", 0, 0, 0], ["K", "4i", 0.3155, 0, 0.7705], ["Mo", "4i", 0.2785, 0, 0.3291], ["Mo", "8j", 0.0759, 0.2453, 0.4555], ["Mo", "8j", 0.1395, 0.2505, 0.8461], ["O", "4e", 0.25, 0.25, 0], ["O", "4i", 0.0779, 0, 0.4866], ["O", "4i", 0.1434, 0, 0.8302], ["O", "4i", 0.1857, 0, 0.1693], ["O", "4i", 0.2579, 0, 0.4731], ["O", "4i", 0.3449, 0, 0.189], ["O", "4i", 0.417, 0, 0.5107], ["O", "8j", 0.0388, 0.2518, 0.6475], ["O", "8j", 0.0934, 0.2776, 0.9487], ["O", "8j", 0.0951, 0.2464, 0.3116], ["O", "8j", 0.1819, 0.259, 0.6572]], "relaxed_in": "PBE", "starting_structure": "a measured one from the Crystallography Open Database"}, "values": {"longitudinal_sound_speed_of_a_polycrystal_in_km/s": 4.39, "shear_sound_speed_of_a_polycrystal_in_km/s": 2.57, "Debye_mean_of_the_sound_speeds_in_km/s": 2.45, "highest_sound_speed_in_any_direction_in_km/s": 7.59, "lowest_sound_speed_in_any_direction_in_km/s": 1.62, "acoustic_impedance_of_a_polycrystal_in_MRayl": 17.5, "Debye_temperature_from_the_elastic_constants_in_K": 295, "least_lattice_thermal_conductivity_at_300_K_by_Cahill's_model_in_W/(m_K)": 0.8, "lattice_thermal_conductivity_at_300_K_by_Slack's_formula_in_W/(m_K)": null}, "notes_on_the_results": {"notes": ["Sound, from the elastic constants by the DFT code's PBE: in a polycrystal 4.39 km/s lengthwise and 2.57 in shear, from a bulk modulus of 41.6 GPa, a shear modulus of 26.4 GPa and a density of 3.99 g/cm³. Its acoustic impedance is 17.5 MRayl.", "The three waves' speeds in km/s are 3.15, 2.29 and 2.23 along a; 7.59, 3.22 and 1.69 along b; 3.57, 2.30 and 2.11 along c. Over all directions they range from 1.62 to 7.59.", "Debye temperature: 295 K, from a mean speed of 2.45 km/s, which is over the single crystal's directions and weights the slowest waves most.", "Cahill's model gives 0.80 W/(m K) at 300 K for the conductivity that its lattice would have as a glass, which is roughly the least that it could have.", "In PBE it is a metal, whose electrons carry and scatter heat, so Slack's estimate is left out.", "A strain moves atoms by up to 0.13 Å, so a constant may depend on the strain's size."]}, "run_times": {"this_calculation": ["PBE relaxation in a fixed cell for the elastic constants, 19 runs (43 atoms, 245 k-points): from 2.6 min (5 steps) to 23 min (10 steps) on 16 vCPUs, summing to 3.3 h.", "PBE single point for the elastic constants (43 atoms, 245 k-points): 33 s on 16 vCPUs (AMD EPYC).", "Together these used 53 vCPU-hours."]}}